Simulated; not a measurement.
{"formula": "Sc6BiAs2Te3", "space_group": "C2/m", "property": "optical response and colour of a metal", "method": {"name": "r²SCAN", "program": "dft", "known_error": "In our tests on 21 metals, its reflectance near 633 nm missed the measured one by 4 percentage points in the median, but by 19 to 28 in copper, TiN and AuAl₂, and in an earlier test by 38 in VN."}, "notes": ["The spectrum is that of independent particles, without local fields or spin–orbit coupling. The free electrons' damping isn't calculated, but taken as 0.1 eV. The transitions between bands are smeared by 0.1 eV, and their lifetimes, which would smooth peaks and dips, are left out.", "A reflectance is a flat surface's at normal incidence, and the colour is that of its mirror reflection in daylight. They and ε are means over polarisations. The film is free-standing and has that mean ε, and the sunlight is AM1.5G. The sphere is far smaller than the wavelength, and a value for a range is a mean over photon energy. The dip is the lowest clear local minimum from 390 to 750 nm, and its place is only rough.", "The lowest plasmon is taken as the first energy at which ε₁ rises through zero with an ε₂ under 2, or under 5 if that zero is sharp. The strongest peak of energy loss can lie far higher. Over 8 eV ε₁ often grazes zero, so the plasmon can be many eV wide, and another zero could have counted. Its energy hasn't been tested against measurement."], "values": {"unscreened_plasma_energy_of_free_electrons_eV": 2.45, "least_unscreened_plasma_energy_over_polarisations_eV": 1.94, "polarisation_of_plasmon_and_onset": "in the direction in which the crystal conducts best", "lowest_plasmon_eV": 16.53, "interband_onset_eV": null, "reflectance_percent": {"450 nm": 34, "550 nm": 34, "633 nm": 33, "650 nm": 34}, "permittivity_at_633_nm": {"ε1": 6.4, "ε2": 8.6}, "dip_in_reflectance": {"wavelength_nm": 580, "reflectance_percent": 33}, "interband_ε2": {"0.5 eV": 42, "0.75 eV": 15, "1 eV": 8.8, "1.25 eV": 9.4, "1.5 eV": 9.8, "2 eV": 8.4, "3 eV": 9.4, "5 eV": 9.0}, "colour_CIELAB": {"L*": 65, "a*": -1, "b*": -1, "C*": 1}, "sunlight_absorbed_by_an_opaque_piece_percent": 61, "daylight_through_a_10_nm_film_percent": 43, "width_of_hyperbolic_range_eV": 0.02, "absorption_of_a_small_sphere_in_water_um2_per_um3": {"400 to 700 nm": 12, "700 to 1350 nm": 9.0}, "mean_interband_ε2_from_800_to_2500_nm": 15}, "structure": {"cell": {"a": 17.888, "b": 4.05, "c": 8.23, "beta": 103.81}, "sites": [["Sc", "4i", 0.1715, 0, 0.1208], ["Sc", "4i", 0.1769, 0, 0.5667], ["Sc", "4i", 0.4851, 0, 0.7418], ["Bi", "2a", 0, 0, 0], ["As", "4i", 0.3313, 0, 0.6612], ["Te", "2c", 0, 0, 0.5], ["Te", "4i", 0.3379, 0, 0.165]], "relaxed_in": "r²SCAN", "starting_structure": "a calculated one from the Alexandria database"}, "ground_state": {"method": "r²SCAN", "program": "dft", "energy_above_hull_meV_per_atom": 47, "magnetic_order": "none"}, "notes_on_the_results": {"notes": ["The free electrons' plasma energy is 2.45 eV (3.1 along b, 2.1 nearly perpendicular to the bc plane and 1.9 at 4° from c). The plasmon is given for light polarised in the direction in which the crystal conducts best. That polarisation's ε₁ first rises through zero at 1.08 eV, but with an ε₂ of 7.4 that is too damped to count as a plasmon. The lowest zero that is sharp, or has little loss, is the plasmon at 16.53 eV.", "Up to 8 eV, the mean ε₂ of the transitions between bands has a local peak of 12 at 3.6 eV. For light polarised in the direction in which the crystal conducts best, the ε₂ of the transitions between bands is already over 1 at 0.3 eV, the lowest energy that is looked at, so no onset is given. A clear window, in which it stays under 1 just above the plasmon, is looked for only where the plasmon lies under 5 eV.", "At 633 nm, depending on the polarisation, the reflectance runs from 32 to 36%, a contrast of 4 points.", "Between 0.5 and 5 eV, a small sphere of it in water absorbs with its most prominent peak at 1.07 eV, where its cross-section for each volume is 11 μm² per μm³ and ε is −2.5 + 7.5i for the polarisation that absorbs most. By 5 eV that cross-section has risen further, to 53. The sphere's plasmon needs ε₁ near −3.5 and a small ε₂.", "From 5.88 eV to 6.58 eV, ε₁ is negative for one polarisation and positive for another, and that is the widest of several such stretches. But to count as hyperbolic it has to be larger in size than ε₂ in both, and no such range is 0.05 eV wide. Within that stretch it comes nearest at 6.28 eV, where ε is −0.58 + 6.7i at 45° from a and 0.58 + 6.7i along b."]}, "run_times": {"this_property": ["r²SCAN single point with independent-particle optics (12 atoms, 240 k-points, 120-point k-mesh for the optics, 192 bands, k·p interpolation between the k-points): 76 s on 16 vCPUs (AMD EPYC)."]}}